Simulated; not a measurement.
{"formula": "K3PaSi2O8", "space_group": "P-3m1", "property": "Bader charges", "method": {"name": "r²SCAN, with Bader's analysis of the density", "program": "our DFT code", "known_error": "In our tests on over 100 crystals, our DFT code's and VASP's mean charges of an element differed by 0.01 e in the median, and by about 0.3 e at most, in perchlorates, where our DFT code's match a calculation with all the electrons."}, "notes": ["Sites are numbered by element in the order of the structure's list, and are given only where an element's atoms differ by 0.05 e or more.", "A Bader charge is not an oxidation state: in a salt it's usually smaller, and in an alloy it also counts how the atoms share the space.", "Our own script averages the atoms' charges, and gives any maximum of the density on a bond between two like atoms of a non-metal or metalloid to those atoms.", "The values leave out spin–orbit coupling.", "The remaining notes are on the crystal's structure and ground state.", "Few compounds of Pa have been made, so a missing competing phase is likelier than usual.", "Where empty 5f levels set the gap, that in r²SCAN can be far narrower than a hybrid functional's, and we haven't tested it against measurement.", "With spin–orbit coupling a gap in r²SCAN is usually too narrow, so it needn't be nearer the real one than the gap without."], "values": {"mean_charges_e": {"K": 0.87, "Pa": 3.08, "Si": 3.3, "O": -1.54}, "charges_of_unlike_sites_e": {"O1": -1.63, "O2": -1.5}, "mean_basin_volumes_Å3": {"K": 20.7, "Pa": 15.7, "Si": 2.8, "O": 17.9}}, "structure": {"cell": {"a": 5.672, "c": 8.123}, "sites": [["K", "1a", 0, 0, 0], ["K", "2d", "1/3", "2/3", 0.2341], ["Pa", "1b", 0, 0, 0.5], ["Si", "2d", "1/3", "2/3", 0.7356], ["O", "2d", "1/3", "2/3", 0.9288], ["O", "6i", 0.1775, 0.8225, 0.6584]], "relaxed_in": "r²SCAN", "starting_structure": "a calculated one from the Alexandria database"}, "ground_state": {"method": "r²SCAN", "program": "our DFT code", "energy_above_hull_meV_per_atom": 39, "magnetic_order": "none"}, "run_times": {"this_property": ["Our DFT code, r²SCAN single point with Bader charges (14 atoms, 240 k-points): 15 s on 4 vCPUs (Intel Xeon)."]}}